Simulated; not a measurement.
{"formula": "Ba3PtAu2", "space_group": "Cmmm", "property": "plasma frequency and Fermi velocity", "method": {"name": "r²SCAN", "program": "The DFT code and BoltzTraP2 26.3.1", "known_error": "In our tests on 28 metals, its plasma frequencies missed the measured ones by 13% in the median and were mostly too high, most of all in the magnets Fe and FeSn, at 1.7 and 2.6 times the measured."}, "notes": ["BoltzTraP2 interpolated the bands from 1734 irreducible k-points. The sums over the Fermi surface are at 300 K, without spin–orbit coupling. The plasma frequency is Drude's, unscreened. All electrons are taken to have one mean free path λ, which isn't calculated. Correlations that make electrons heavier are left out."], "structure": {"cell": {"a": 5.558, "b": 16.636, "c": 7.862}, "sites": [["Ba", "4k", 0, 0, 0.2442], ["Ba", "8n", 0, 0.3294, 0.2381], ["Pt", "4i", 0, 0.1621, 0], ["Au", "2b", 0.5, 0, 0], ["Au", "2c", 0.5, 0, 0.5], ["Au", "4j", 0, 0.1662, 0.5]], "relaxed_in": "r²SCAN", "starting_structure": "a calculated one from the Alexandria database"}, "values": {"plasma_frequency_eV": 4.12, "rms_fermi_velocity_1e5_m_per_s": 5.92, "resistivity_times_mean_free_path_1e-16_ohm_m2": 18.4, "lowest_plasma_frequency_eV": 3.97, "highest_plasma_frequency_eV": 4.35, "resistivity_times_mean_free_path_along_best_axis_1e-16_ohm_m2": 16.8, "resistivity_times_mean_free_path_along_worst_axis_1e-16_ohm_m2": 19.9}, "ground_state": {"method": "r²SCAN", "program": "dft", "energy_above_hull_meV_per_atom": 33, "magnetic_order": "none"}, "notes_on_the_results": {"notes": ["The plasma frequency is 4.35 eV along c, 4.03 along a and 3.97 along b, with a root mean square of 4.12. On their own k-mesh, these sums have 0.56 states per eV and atom at the Fermi level.", "The resistivity times λ is 16.8 × 10⁻¹⁶ Ω m² along c, 18.8 along a and 19.9 along b, with a harmonic mean of 18.4."]}, "run_times": {"this_property": ["r²SCAN single point with band energies, 10 runs (12 atoms, 144 k-points): from 18 s (bands at 45 k-points) to 73 s (bands at 867 k-points) on 16 vCPUs, summing to 8.0 min.", "BoltzTraP2, band interpolation and Boltzmann transport, 5 runs (12 atoms, 7 bands): from 5 s (108 irreducible k-points) to 18 s (1,734 irreducible k-points) on 4 vCPUs (Intel Xeon), summing to 41 s.", "Together these used 2.2 vCPU-hours."]}}